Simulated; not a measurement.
{"formula": "Na4FeO3", "space_group": "P2_1/c", "property": "relaxed structure and formation energy", "method": {"name": "r²SCAN+U (U = 2.5 eV on Fe)", "program": "dft", "known_error": "On oxides and halides with a U in our tests, it missed measured formation enthalpies by 0.03 eV per atom and volumes by 1% on average. Its competing phases and elements may have used any of our builds. Put on one zero, their energies agreed within 0.13 meV per atom in nine of ten, but about one magnetic run in fifty ended in another state."}, "notes": ["A learned potential took the relaxation's first steps, and DFT finished it. No distortion of lower symmetry was looked for, except any that an order of spins or orbitals brings, so the crystal may be unstable against one.", "The hull is built from a list of measured and predicted phases of these elements, in the same method. Most of those were relaxed by a learned potential and then loosely by DFT, which in a few left the potential's cell as it was.", "The energies of the metals with a U, and of O₂, F₂ and Cl₂, each have a shift that is fitted to measured formation enthalpies.", "A label such as Na1 counts that element's sites, in the structure's order.", "The formation energy is relative to bcc Na, Fe's fitted energy and O₂'s fitted energy.", "In our tests on oxides, the gap in r²SCAN with a U missed measured ones by 0.5 eV on average, and was about as often too wide as too narrow.", "r²SCAN+U can choose the wrong magnetic order, or give one to a crystal that really has none."], "caution": "Some of these results are doubtful; see the notes after them.", "values": {"formation_energy_eV_per_atom": -1.52, "energy_above_hull_meV_per_atom": 2, "band_gap_eV": 1.97, "gap_is_direct": true, "least_direct_gap_eV": 1.97, "density_g_per_cm3": 2.79, "volume_Å3_per_atom": 14.59, "magnetic_order": "antiferromagnetic", "kind_of_order_is_decided_in_this_method": true, "net_moment_μB_per_formula_unit": 0.0, "dimensions_of_bonding": 3, "is_polar": false, "nearest_neighbours_Å": {"Fe–O": 1.87, "Na–O": 2.2}, "neighbours": {"Na1": "4 O (2 at 2.36, 1 at 2.37 and 1 at 2.45 Å) [NaO₄, with angles of 88 to 128°]", "Na2": "3 O (1 at 2.20, 1 at 2.21 and 1 at 2.31 Å) [NaO₃, with angles of 106, 113 and 124°]", "Na3": "4 O (3 at 2.27 to 2.36 and 1 at 2.92 Å), 1 Na at 2.85 Å and 1 Fe at 2.86 Å [NaO₄, with angles of 76 to 129°]", "Na4": "5 O at 2.34 to 2.68 Å [distorted NaO₅ square pyramid]", "Na5 and Na8": "4 O at 2.28 to 2.47 Å [NaO₄, with angles of 80 to 134°]", "Na6": "4 O (3 at 2.29 to 2.42 and 1 at 2.72 Å) [NaO₄, with angles of 85 to 134°]", "Na7": "3 O (1 at 2.21, 1 at 2.26 and 1 at 2.33 Å) [NaO₃, with angles of 103, 120 and 121°]", "Fe1 and Fe2": "3 O at 1.87 to 1.91 Å [FeO₃ trigonal plane]", "O1, O2, O5 and O6": "1 Fe at 1.87 to 1.91 Å and 5 Na at 2.20 to 2.47 Å", "O3": "1 Fe at 1.89 Å and 6 Na (3 at 2.21 to 2.36 and 3 at 2.66 to 2.92 Å)", "O4": "1 Fe at 1.88 Å and 5 Na (4 at 2.21 to 2.36 and 1 at 2.68 Å)"}, "lowest_mixture_of_other_formulas": [{"formula": "Na5FeO4", "space_group": "Pbca", "share_of_atoms": 0.833, "formation_energy_eV_per_atom": -1.616, "structure_is_from": "the Materials Project"}, {"formula": "Na2O", "space_group": "Fm-3m", "share_of_atoms": 0.125, "formation_energy_eV_per_atom": -1.406, "structure_is_from": "the Materials Project"}, {"formula": "Fe", "share_of_atoms": 0.042}], "energy_above_that_mixture_meV_per_atom": 2}, "measured": ["Measured on Na4FeO3 (Cc): density 2.75 g/cm³ (single crystal).", "Measured on Na4FeO3 (Cc): formation enthalpy -1206 kJ/mol, or -1.562 eV/atom (298 K, acid solution calorimetry).", "Measured on Na4FeO3 (Cc): formation enthalpy -1206 kJ/mol (298 K, acid solution calorimetry).", "Measured on Na4FeO3 (Cc): volume 14.99 Å³/atom (diffraction)."], "structure": {"cell": {"a": 8.162, "b": 11.53, "c": 10.585, "beta": 110.39}, "sites": [["Na", "4e", 0.0711, 0.1918, 0.1417], ["Na", "4e", 0.1276, 0.7098, 0.1253], ["Na", "4e", 0.1778, 0.0355, 0.5602], ["Na", "4e", 0.201, 0.5273, 0.5425], ["Na", "4e", 0.3037, 0.2086, 0.9704], ["Na", "4e", 0.314, 0.7289, 0.9273], ["Na", "4e", 0.3897, 0.0386, 0.3699], ["Na", "4e", 0.4212, 0.5474, 0.3608], ["Fe", "4e", 0.0124, 0.0569, 0.7569], ["Fe", "4e", 0.4614, 0.1999, 0.7445], ["O", "4e", 0.0252, 0.1289, 0.9185], ["O", "4e", 0.0747, 0.6205, 0.9196], ["O", "4e", 0.1293, 0.5875, 0.2861], ["O", "4e", 0.3704, 0.1501, 0.1961], ["O", "4e", 0.4371, 0.1199, 0.5811], ["O", "4e", 0.4601, 0.6342, 0.5826]], "relaxed_in": "r²SCAN+U (U = 2.5 eV on Fe)", "before_relaxation": {"source": "a calculated one from the Materials Project", "space_group": "P2_1/c", "cell": {"a": 8.272, "b": 11.804, "c": 10.735, "beta": 110.32}, "sites": [["Na", "4e", 0.0739, 0.1917, 0.1437], ["Na", "4e", 0.1237, 0.7099, 0.1258], ["Na", "4e", 0.1746, 0.037, 0.5559], ["Na", "4e", 0.1979, 0.5297, 0.5403], ["Na", "4e", 0.3069, 0.207, 0.9721], ["Na", "4e", 0.3199, 0.7253, 0.934], ["Na", "4e", 0.3925, 0.0386, 0.3691], ["Na", "4e", 0.4169, 0.5467, 0.3578], ["Fe", "4e", 0.0118, 0.0589, 0.756], ["Fe", "4e", 0.4627, 0.1976, 0.744], ["O", "4e", 0.0276, 0.1299, 0.9191], ["O", "4e", 0.0775, 0.6223, 0.9205], ["O", "4e", 0.1237, 0.5856, 0.2811], ["O", "4e", 0.3767, 0.1519, 0.1997], ["O", "4e", 0.4353, 0.1183, 0.5797], ["O", "4e", 0.4575, 0.6324, 0.5825]]}}, "notes_on_the_results": {"notes": ["Through its 3 to 5 O, each Na shares edges with 1 to 7 Na and 0 to 1 Fe, and corners with 7 to 13 Na (Na–O–Na 76 to 171°) and 2 to 4 Fe. Through its 3 O, Fe1 shares edges with 2 Na, and corners with 12 Na. Through its 3 O, Fe2 shares an edge with 1 Na, and corners with 13 Na.", "Another structure of this formula, one from the Materials Project in space group Cc, lies 2 meV per atom below the crystal, which counts as a tie, and has nearly the same volume.", "The relaxed crystal is itself among the listed phases, one from the Materials Project, and the Materials Project or the COD lists a sample in its space group.", "The lowest calculated mixture of competing phases rests on the fitted energy of Fe, with which that metal's compounds are usually off by 0.1 eV for each of its atoms, and seldom by over 0.3. Alloys and other metal-rich compounds of Fe are left out in r²SCAN+U, and one of them might lower the mixture.", "Occupations of the d shells' natural orbitals, out of 1 for each spin, with U = 2.5 eV on Fe: Fe1, majority 1.00 × 2, 0.99 × 2, 0.95 and minority 0.81, 0.18, 0.17, 0.07 × 2; Fe2, majority 1.00 × 2, 0.99 × 2, 0.94 and minority 0.80, 0.19, 0.16, 0.08, 0.06.", "The electrons with a U may settle in several states, and this is the lowest that a search found in this cell.", "The band gap is direct, at Γ. The valence bands are as high at the zone-boundary point k = (0, 0.5, 0), to within 0.01 eV. Here k is in the reciprocal axes of the conventional cell."]}, "run_times": {"relaxation_and_ground_state": ["The learned potential PET-OMat, first guess at the structure, which DFT may not use (64 atoms): 12 s on 4 vCPUs (AMD EPYC).", "r²SCAN+U single point, 63 runs: from 13 s (64 atoms, 12 k-points, spin-polarised, light settings) to 3.9 min (64 atoms, 48 k-points, spin-polarised) on 16 vCPUs, summing to 46 min.", "r²SCAN+U search for the lowest filling of the orbitals, 2 runs (64 atoms, 4 k-points, spin-polarised, light settings): 45 s to 2.0 min each on 16 vCPUs (Intel Xeon).", "r²SCAN+U relaxation (64 atoms, 12 k-points, spin-polarised, 5 steps): 84 s on 16 vCPUs (AMD EPYC).", "r²SCAN+U single point with band energies, 2 runs (64 atoms, 48 k-points, spin-polarised): 2.4 min (bands at 20 k-points) and 9.6 min (bands at 55 k-points) on 16 vCPUs (Intel Xeon).", "Together these used 16 vCPU-hours."]}}